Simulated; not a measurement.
{"film": "amorphous In–Mg oxide (In:Mg = 5:1)", "atoms_in_a_cell": {"In": 50, "Mg": 10, "O": 85}, "method": "Plane-wave PAW calculations in our DFT code, on periodic amorphous cells of 52 to 72 metal atoms, which a learned potential quenched and r²SCAN relaxed. The other methods are single points there, and the nuclei are at rest. DD-PBE0 has 1/ε∞ of exact exchange, and HISS is a double range-separated hybrid. DD-RSH-CAM has Thomas and Fermi's range here, counting any filled outer d shells, which isn't fitted to ε(q) as the published method's is. In the gaps that share is 0.254 and that range 1.26 Å⁻¹, while for ε∞ DD-PBE0's share is 1.11 over r²SCAN's ε∞ of the cell. The structures are from the one k-point (¼, ¼, ¼), and the levels and masses from a 2×2×2 mesh that includes Γ. Permittivities are by perturbation theory, with the field on a shifted 2×2×2 mesh in r²SCAN, and at that one k-point in DD-PBE0, which lowered a hybrid's ε∞ by 1% in a cell of InGaZnO₄. The middle of the smooth cutoff is at 540 eV, or 510 in the hybrids and 570 in TASK, and the ageing's trials were at 330.", "film's_making": "The film is modelled by 6 cubic and periodic cells of 145 atoms, with no surface and no hydrogen of their own. They're fully oxidised (In at +3, Mg at +2), so no cation dopes them, and they have no carriers. A learned potential cooled each from a melt, at 30 K/ps from 1,900 to 700 K, at no pressure. Its cations began mixed at random, and cells so small can't show whether they would separate. 2 more of this film's cells were dropped for beginning to crystallise. r²SCAN relaxed the cells to zero pressure, though a cube keeps a shear stress, mostly of 1 to 2 GPa, and aged them: it put a vacancy (neutral, and +2) or a proton at each O, or a hydride beside each metal atom, relaxed, undid that and relaxed again, and kept forms that were over 0.04 eV lower with no O–O or metal–metal bond. A wider search can still find lower ones. A sputtered or ALD film isn't made so, and its structure may differ.", "definitions": "The gap is from the highest filled level to the lowest empty one. The former is a localised tail state, so it isn't a Tauc gap. An edge's zero is the electrostatic potential within 0.5 Å of the O nuclei, less the free atom's, as a mean. It depends on the PAW datasets, so only changes between films in one method mean anything. Those aren't band offsets, since the zero moves with O's neighbours, as a core level does. The mass is the mean of three at the conduction band's minimum, with no carriers. The ions' part is harmonic and at fixed strain, and one soft mode can raise it greatly, so a film's is its cells' median. A metal atom is bonded to each O within 2.65 Å for In and 2.65 Å for Mg. The number of atoms that a state is spread over is the inverse of the sum of their shares' squares. Bragg strength is the mean of the three largest |⟨exp(ik·r)⟩|², and crystal-like atoms are counted by Steinhardt's q₆, each for the more ordered of the cations and the anions. A cell that passed 0.35 or 25% was dropped.", "known_errors": "The following tests are of the same methods in amorphous In–Ga–Zn oxides, and not in this film. In one cell of InGaZnO₄, Γ alone gave gaps within 0.05 eV (1.1%) of this mesh's in r²SCAN, TASK, HSE06, PBE0, DD-RSH-CAM and G₀W₀, and finer meshes raised r²SCAN's ε∞ by 0.4%. G₀W₀'s gap there, at Γ, was 21% wider from HSE06 than from r²SCAN. Before any ageing, eight cells of InGaZnO₄ that were three times as large had mean gaps at Γ 11 ± 4% narrower in r²SCAN and 7 ± 2% in HSE06 than eight of 168 atoms (with standard errors). So the gap isn't converged in size, probably since a larger cell holds a deeper tail state. In r²SCAN those cells were 1.3 ± 0.8% denser, and their mean bonds 0.1 to 0.2% longer. For ten cells drawn at random across the films, r²SCAN in VASP (at 600 eV, with its own PAW datasets) gave gaps at Γ 1.2 to 2.7% narrower than our DFT code's, and pressures of 0.8 to 1.1 GPa, which our DFT code's stiffnesses turn into 0.8 to 1.2% more volume. With harder datasets, at 750 eV and Γ alone, one of them had −0.6 GPa.", "lab_check": "Measured amorphous oxides with Sn, Si or Mg were compared with the nearest of our films, or with a mean of two. Films with W, Al, Hf or any other added cation weren't checked, nor were any masses, edges or permittivities. Four densities, of In–Si and In–Sn oxides, were 7.2% off in r²SCAN (root mean square), and their changes by 60% of the measured ones, which misses our bars of 5 and 50%. In–Si's three were 5 to 9% too high and In–Sn's 4% too low, but they were measured in different ways. With no bar set, ours were 16 and 21% denser than an ALD Sn–Zn oxide and SnO₂ from solution. The peaks of nine In–O, Sn–O and Zn–O bond lengths were 0.8% off (root mean square), within our bar of 2%. Against six measured gaps of oxides with Sn or Mg, HSE06's were 17 to 45% too narrow (31% on average), which misses our bar of 15%, r²SCAN's 63% and TASK's 36%, while DD-RSH-CAM's were on average 18% too wide. HISS's and DD-PBE0's were 12 and 15% off, either way (root mean squares). No method gave the changes from film to film better than guessing none, though the papers' ways of reading a gap differ by about as much as their films do. A measured gap is an extrapolated onset, which leaves out the tail states that set these.", "network_in_r²SCAN": {"percent_of_atoms_by_their_number_of_bonds": {"In": {"4": 3, "5": 41, "6": 56, "7": 1}, "Mg": {"4": 13, "5": 67, "6": 20}, "O": {"3": 16, "4": 81, "5": 2}}, "bonds'_quartiles_Å": {"In–O": [2.115, 2.166, 2.233], "Mg–O": [2.013, 2.068, 2.138]}, "percent_of_linked_polyhedra_that_share": {"a corner": 69, "an edge": 29, "a face": 1}, "radius_of_a_cell's_widest_void_to_the_nuclei_Å": 2.4, "Bragg_strength": 0.26, "percent_of_crystal-like_atoms": 9, "mean_Bader_charges_e": {"In": 1.92, "Mg": 1.75, "O": -1.33}}, "edge_states_in_HSE06": {"highest_filled": {"atoms_that_it_is_spread_over": 9, "percent_on": {"In": 6, "Mg": 1, "O": 93}}, "lowest_empty": {"atoms_that_it_is_spread_over": 132, "percent_on": {"In": 43, "Mg": 4, "O": 53}}}, "warnings_on_these_values": ["permittivities: soft_polar_mode (in 3 of 6 cells)", "DD-PBE0's ε∞: coarse_field_mesh (in 6 of 6 cells)"], "values": {"gap, in eV": {"mean": {"r²SCAN": 1.23, "TASK": 2.12, "HSE06": 2.15, "HISS": 3.05, "DD-PBE0": 2.87, "DD-RSH-CAM": 3.55}, "standard_deviation_over_cells": {"r²SCAN": 0.08, "TASK": 0.09, "HSE06": 0.07, "HISS": 0.07, "DD-PBE0": 0.07, "DD-RSH-CAM": 0.07}}, "valence edge against a reference at the O atoms, in eV": {"mean": {"r²SCAN": -10.55, "TASK": -11.1, "HSE06": -11.24, "HISS": -12.27, "DD-PBE0": -11.68, "DD-RSH-CAM": -12.4}, "standard_deviation_over_cells": {"r²SCAN": 0.08, "TASK": 0.1, "HSE06": 0.07, "HISS": 0.08, "DD-PBE0": 0.07, "DD-RSH-CAM": 0.08}}, "conduction edge against a reference at the O atoms, in eV": {"mean": {"r²SCAN": -9.32, "TASK": -8.98, "HSE06": -9.1, "HISS": -9.23, "DD-PBE0": -8.81, "DD-RSH-CAM": -8.85}, "standard_deviation_over_cells": {"r²SCAN": 0.02, "TASK": 0.01, "HSE06": 0.01, "HISS": 0.02, "DD-PBE0": 0.02, "DD-RSH-CAM": 0.02}}, "electron's effective mass, in m₀": {"mean": {"r²SCAN": 0.211, "TASK": 0.264, "HSE06": 0.231}, "standard_deviation_over_cells": {"r²SCAN": 0.003, "TASK": 0.005, "HSE06": 0.003}}, "optical permittivity ε∞": {"mean": {"r²SCAN": 4.36, "DD-PBE0": 3.94}, "standard_deviation_over_cells": {"r²SCAN": 0.03, "DD-PBE0": 0.03}}, "ions' part of the static permittivity": {"median": {"r²SCAN": 10.7}, "standard_deviation_over_cells": {"r²SCAN": 0.6}}, "density, in g/cm³": {"mean": {"r²SCAN": 6.47}, "standard_deviation_over_cells": {"r²SCAN": 0.05}}, "mean In–O bond, in Å": {"mean": {"r²SCAN": 2.183}, "standard_deviation_over_cells": {"r²SCAN": 0.003}}, "mean Mg–O bond, in Å": {"mean": {"r²SCAN": 2.089}, "standard_deviation_over_cells": {"r²SCAN": 0.024}}, "mean number of bonds of In": {"mean": {"r²SCAN": 5.54}, "standard_deviation_over_cells": {"r²SCAN": 0.05}}, "mean number of bonds of Mg": {"mean": {"r²SCAN": 5.07}, "standard_deviation_over_cells": {"r²SCAN": 0.27}}, "mean number of bonds of O": {"mean": {"r²SCAN": 3.86}, "standard_deviation_over_cells": {"r²SCAN": 0.06}}}, "ageing_in_r²SCAN": {"trials": 3290, "distinct_lower_forms_found,_summed_over_their_rounds": 30, "lower_forms_taken": 8, "each_cell's_fall_in_energy_eV": [0.06, 0.2, 0.84, 0.21, 0.0, 0.18], "like_trials_afterwards_at_random_sites": 144, "falls_of_over_0.04_eV_in_those": []}, "note_on_the_runs": "A run of the ageing, or of its test, holds up to about 50 relaxations, of which only the longest gives the steps and atoms below. A figure in a warning there is one run's.", "run_times": ["anneals by molecular dynamics, and relaxations with a learned potential, and not DFT, 3 runs (145 atoms): 120 to 794 s each on one shared H100.", "r²SCAN relaxation of the atoms and the volume, in our DFT code, 13 runs (145 atoms): 23 to 70 s each on 16 vCPUs (AMD EPYC, AMD EPYC 9755, Intel Xeon).", "rough r²SCAN relaxations that age the cell, in our DFT code, 1100 runs (144 to 146 atoms): 81 to 2,706 s each on 8 vCPUs (AMD EPYC, Intel Xeon).", "r²SCAN relaxations of the ageing's lower forms, in our DFT code, 7 runs (145 atoms): 42 to 205 s each on 16 vCPUs (AMD EPYC, Intel Xeon).", "permittivities by perturbation theory, in r²SCAN and then DD-PBE0, in our DFT code, 6 runs (145 atoms): 65 to 81 s each on one H100.", "single points in r²SCAN, TASK, HSE06, HISS, DD-PBE0, DD-RSH-CAM, with the search for lower states, in our DFT code, 6 runs (145 atoms): 137 to 151 s each on one H100.", "effective masses by perturbation theory, in r²SCAN, TASK and HSE06, in our DFT code, 6 runs (145 atoms): 19 to 23 s each on one H100.", "r²SCAN relaxations that test the cell's ageing, in our DFT code, 6 runs (144 to 146 atoms): 969 to 2,836 s each on 16 vCPUs (AMD EPYC, Intel Xeon)."]}